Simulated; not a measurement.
{"formula": "NaTlAg2Cl6", "space_group": "R3", "property": "Bader charges", "method": {"name": "r²SCAN+rVV10, with Bader's analysis of the density", "program": "our DFT code", "known_error": "In our tests on over 100 crystals, our DFT code's and VASP's mean charges of an element differed by 0.01 e in the median, and by about 0.3 e at most, in perchlorates, where our DFT code's match a calculation with all the electrons."}, "notes": ["A Bader charge is not an oxidation state: in a salt it's usually smaller, and in an alloy it also counts how the atoms share the space.", "Our own script averages the atoms' charges, and gives any maximum of the density on a bond between two like atoms of a non-metal or metalloid to those atoms.", "The values leave out spin–orbit coupling.", "The remaining notes are on the crystal's structure and ground state.", "r²SCAN+rVV10 puts Cu's and Ag's filled d levels too high, so such a compound's gap is typically 1 to 2 eV too narrow, and can close."], "structure": {"cell": {"a": 6.808, "c": 18.17}, "sites": [["Na", "3a", 0, 0, 0], ["Tl", "3a", 0, 0, 0.4929], ["Ag", "3a", 0, 0, 0.2913], ["Ag", "3a", 0, 0, 0.7999], ["Cl", "9b", 0.0019, 0.6987, 0.403], ["Cl", "9b", 0.0243, 0.3362, 0.5681]], "relaxed_in": "r²SCAN+rVV10", "starting_structure": "a calculated one from the Alexandria database"}, "values": {"mean_charges_e": {"Na": 0.88, "Tl": 1.39, "Ag": 0.63, "Cl": -0.59}, "mean_basin_volumes_Å3": {"Na": 9.1, "Tl": 17.8, "Ag": 20.0, "Cl": 29.2}}, "ground_state": {"method": "r²SCAN+rVV10", "program": "our DFT code", "energy_above_hull_meV_per_atom": 8, "magnetic_order": "none"}, "run_times": {"this_property": ["Our DFT code, r²SCAN+rVV10 single point with Bader charges (10 atoms, 196 k-points): 19 s on 4 vCPUs (AMD EPYC)."]}}